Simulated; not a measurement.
{"formula": "CdInSnCl5", "space_group": "C2/c", "property": "relaxed structure and formation energy", "method": {"name": "r²SCAN+rVV10", "program": "dft"}, "notes": ["A learned potential took the relaxation's first steps, and DFT finished it. No distortion of lower symmetry was looked for, except any that an order of spins or orbitals brings, so the crystal may be unstable against one.", "The values with spin–orbit coupling rest on a further run, with no atom moved. All the others leave it out.", "The hull is built from a list of measured and predicted phases of these elements, in the same method. Most of those were relaxed by a learned potential and then loosely by DFT, which in a few left the potential's cell as it was.", "A label such as Cl1 counts that element's sites, in the structure's order.", "The formation energy is relative to hcp Cd, fcc In, grey Sn and Cl₂ molecules.", "Our list of phases has no other structure of this formula, so none was compared.", "The gap of a halide in r²SCAN+rVV10 is typically 25 to 35% too narrow, by our tests."], "values": {"formation_energy_eV_per_atom": -1.155, "energy_above_hull_meV_per_atom": 112, "cohesive_energy_eV_per_atom": 2.9, "band_gap_eV": 2.97, "gap_is_direct": false, "least_direct_gap_eV": 3.07, "density_g_per_cm3": 3.55, "volume_Å3_per_atom": 30.58, "magnetic_order": "none", "formation_energy_with_spin_orbit_eV_per_atom": -1.148, "band_gap_with_spin_orbit_eV": 2.94, "least_direct_gap_with_spin_orbit_eV": 3.04, "dimensions_of_bonding": 3, "is_polar": false, "nearest_neighbours_Å": {"Cd–Cl": 2.48, "Sn–Cl": 2.75, "In–Cl": 2.91}, "neighbours": {"Cd": "4 Cl at 2.48 Å [CdCl₄ tetrahedron, angles 98 to 119°]", "In": "3 Cl (1 at 2.91 and 2 at 3.08 Å) [InCl₃, flat, with angles of 78 and 156°; 2 more Cl at 3.50 Å]", "Sn": "6 Cl (2 at 2.75, 2 at 2.86 and 2 at 2.87 Å) [SnCl₆ octahedron, angles 79 to 101°]", "Cl1": "2 Sn at 2.75 Å and 1 In at 2.91 Å", "Cl2": "1 Cd at 2.48 Å, 1 Sn at 2.87 Å and 1 In at 3.08 Å", "Cl3": "1 Cd at 2.48 Å and 1 Sn at 2.86 Å (Cd–Cl–Sn 124°)"}, "lowest_mixture_of_other_formulas": [{"formula": "InCl3", "space_group": "C2/m", "share_of_atoms": 0.5, "formation_energy_eV_per_atom": -1.461, "structure_is_by_analogy": true}, {"formula": "CdCl2", "space_group": "R-3m", "share_of_atoms": 0.375, "formation_energy_eV_per_atom": -1.429, "structure_is_from": "the Materials Project"}, {"formula": "Sn", "share_of_atoms": 0.125}], "energy_above_that_mixture_meV_per_atom": 112}, "structure": {"cell": {"a": 8.91, "b": 12.189, "c": 9.713, "beta": 111.94}, "sites": [["Cd", "4e", 0, 0.3243, 0.25], ["In", "4e", 0, 0.6548, 0.25], ["Sn", "4a", 0, 0, 0], ["Cl", "4e", 0, 0.8933, 0.25], ["Cl", "8f", 0.1353, 0.2084, 0.1208], ["Cl", "8f", 0.1835, 0.4273, 0.4683]], "relaxed_in": "r²SCAN+rVV10", "before_relaxation": {"source": "a calculated one from the Alexandria database", "space_group": "C2/c", "cell": {"a": 9.262, "b": 12.477, "c": 10.206, "beta": 113.56}, "sites": [["Cd", "4e", 0, 0.3193, 0.25], ["In", "4e", 0, 0.665, 0.25], ["Sn", "4a", 0, 0, 0], ["Cl", "4e", 0, 0.9071, 0.25], ["Cl", "8f", 0.1273, 0.2069, 0.122], ["Cl", "8f", 0.1815, 0.4372, 0.4452]]}}, "notes_on_the_results": {"notes": ["Through its 4 Cl, Cd shares corners with 2 In and 4 Sn. Through its 3 Cl, In shares corners with 2 Cd and 4 Sn. Through its 6 Cl, Sn shares corners with 4 Cd, 4 In and 2 Sn (Sn–Cl–Sn 124°).", "No moments survive from a start with parallel spins.", "The band gap is indirect, from a point near k = (0.72, 0.03, −0.08) to the zone-boundary point k = (0.5, 0.5, −0.5). The least direct gap lies at the zone-boundary point k = (0.5, 0.5, 0). Here k is in the reciprocal axes of the conventional cell."], "on_the_method": {"known_error": "On compounds with a large volume per atom in our tests, it missed measured formation enthalpies by 0.06 eV per atom and volumes by 1.7% on average. Its competing phases and elements may have used any of our builds. Put on one zero, their energies agreed within 0.13 meV per atom in nine of ten, but about one magnetic run in fifty ended in another state."}}, "run_times": {"relaxation_and_ground_state": ["The learned potential PET-MAD, first guess at the structure, which DFT may not use (16 atoms): 11 s on 4 vCPUs (AMD EPYC).", "r²SCAN+rVV10 single point (16 atoms, 3×3×3 k-mesh, spin-polarised): 10 s on 16 vCPUs (Intel Xeon).", "r²SCAN+rVV10 single point (16 atoms, 16 k-points): 17 s on 4 vCPUs (Intel Xeon).", "r²SCAN+rVV10 relaxation, 2 runs (16 atoms): 13 s (84 k-points, 2 steps) and 18 s (3×3×3 k-mesh, 9 steps) on 16 vCPUs (Intel Xeon).", "r²SCAN+rVV10 single point with band energies, 3 runs (16 atoms, 3×3×3 k-mesh): from 9 s (bands at 17 k-points) to 16 s (bands at 68 k-points) on 16 vCPUs (Intel Xeon), summing to 36 s.", "r²SCAN+rVV10+SOC single point with band energies (16 atoms, 16 k-points, bands at 12 k-points): 23 s on 16 vCPUs (Intel Xeon).", "Together these used 29 vCPU-minutes."]}}